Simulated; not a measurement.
{"formula": "CeCu2Al3", "space_group": "P6/mmm", "property": "orbital make-up of the electronic states", "method": {"name": "r²SCAN, with Löwdin's projections of the states", "program": "our DFT code", "known_error": "In our tests on 61 crystals, our DFT code and VASP agreed within 0.05 eV on a centre and 1 point on a share nine times in ten, but another choice of orbitals often changes a share by 10 to 60% of itself, and typically moves a centre by 0.1 eV, or by 0.3 for an early metal's d and 0.7 for a metal's p."}, "notes": ["Our DFT code projects the states on free atoms' orbitals, made orthogonal by Löwdin's method, and our own script averages over energy, so counts and shares are approximate.", "A shell's centre is the mean energy of the middle 80% of its filled states, over all its element's atoms, and its marks are the means around their 10% and 90% points. Its count includes its share of the bonds, so a formally empty shell has one too.", "Energies are from the Fermi level, and states are counted down to −12 eV, or −17 for Ce 5d and Al 3p. A shell may have gaps between its marks, so its centre is a mean and needn't be a level. Weight in a distant band can pull a mark far out, and the centre too.", "Densities of states are of both spins, and are converged to about 5%, except beside narrow peaks and in dips. Those at the Fermi level are averaged over about 0.1 eV, so beside a steep edge they take in its tail.", "The rest of the states lies in shells that aren't named, such as most elements' outer s, or in no orbital, as between the atoms. Most metals' empty p shells aren't projected on, so their neighbours' counts and shares take in part of that weight.", "The d shell of Ce is wide enough to take in part of the neighbours' states, so its weight in the filled states and at the Fermi level can be too high.", "These states are calculated without spin–orbit coupling, which would split Ce 4f.", "The remaining notes are on the crystal's structure and ground state.", "r²SCAN leaves the 4f electron of trivalent Ce at the Fermi level, which can make an insulator a metal. A partly filled 4f shell has several states in r²SCAN, and a calculation can end in one that is up to 0.1 eV per atom above the lowest.", "r²SCAN can give a metal moments that are too large, or that the real one lacks, and can choose the wrong order."], "caution": "The crystal's structure or ground state is in some doubt; see the notes after the results.", "values": {"filled_shells": {"Ce 5d": {"electrons_per_atom": 2.5, "centre_eV": -2.45, "lower_mark_eV": -6.1, "upper_mark_eV": -0.5}, "Ce 4f": {"electrons_per_atom": 1.1, "centre_eV": -0.33, "lower_mark_eV": -1.7, "upper_mark_eV": -0.1}, "Cu 3d": {"electrons_per_atom": 9.7, "centre_eV": -3.81, "lower_mark_eV": -4.6, "upper_mark_eV": -2.9}, "Al 3p": {"electrons_per_atom": 2.4, "centre_eV": -3.38, "lower_mark_eV": -7.4, "upper_mark_eV": -0.9}}, "states_at_the_fermi_level_per_eV_per_atom": 0.4, "mean_states_per_eV_per_atom_in_ranges_from_the_fermi_level": {"−1.5 to 0 eV": 0.5, "−0.3 to 0 eV": 0.65, "0 to 0.3 eV": 0.43, "0 to 1.5 eV": 1.01}, "shares_at_the_fermi_level_percent": {"Ce 4f": 28, "Al 3p": 26, "Ce 5d": 26, "Cu 3d": 6, "the rest": 13}, "states_at_the_fermi_level_per_eV_per_atom_of_its_element": {"Ce 5d": 0.62, "Ce 4f": 0.68, "Cu 3d": 0.076, "Al 3p": 0.21}}, "structure": {"cell": {"a": 5.403, "c": 4.076}, "sites": [["Ce", "1a", 0, 0, 0], ["Cu", "2c", "1/3", "2/3", 0], ["Al", "3g", 0.5, 0, 0.5]], "relaxed_in": "r²SCAN", "starting_structure": "a calculated one from the Open Quantum Materials Database"}, "ground_state": {"method": "r²SCAN", "program": "our DFT code", "energy_above_hull_meV_per_atom": 0, "magnetic_order": "ferromagnetic", "kind_of_order_is_decided_in_this_method": false}, "notes_on_the_results": {"notes": ["Within 1.5 eV of the Fermi level the density of states, per eV and atom and averaged over about 0.1 eV, is highest (2.80) at the upper end of that range. Within 1.5 eV of the Fermi level it is lowest (0.34) at −0.55 eV.", "The remaining notes are on the crystal's structure and ground state.", "The magnetic order is undecided, since the lowest states are too close to rank with confidence."]}, "run_times": {"this_property": ["Our DFT code, r²SCAN single point with density of states, with its SCF unconverged (24 atoms, 147 k-points, 1,014-point k-mesh for the density of states, spin-polarised): 3.3 min on 16 vCPUs (AMD EPYC).", "Our DFT code, r²SCAN single point with density of states (24 atoms, 147 k-points, 1,014-point k-mesh for the density of states, spin-polarised): 7.5 min on 32 vCPUs (AMD EPYC).", "Together these used 4.9 vCPU-hours."]}}